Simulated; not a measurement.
{"formula": "Ti2Co2RhIrSi2", "space_group": "P-4m2", "property": "plasma frequency and Fermi velocity", "method": {"name": "r²SCAN", "program": "The DFT code and BoltzTraP2 26.3.1", "known_error": "In our tests on 28 metals, its plasma frequencies missed the measured ones by 13% in the median and were mostly too high, most of all in the magnets Fe and FeSn, at 1.7 and 2.6 times the measured."}, "notes": ["BoltzTraP2 interpolated the bands from 468 irreducible k-points. The sums over the Fermi surface are at 300 K, without spin–orbit coupling. The plasma frequency is Drude's, unscreened. All electrons are taken to have one mean free path λ, which isn't calculated. Correlations that make electrons heavier are left out.", "These are the figures of the magnetic order that is given, and can change much with that order.", "The remaining notes are on the crystal's structure and ground state.", "r²SCAN puts the magnetic metals Cr, Fe and Co too low in energy beside many of their compounds, so one that has been made can seem unstable, most of all where that element is among its competing phases.", "The ground state's two gaps alone don't show whether spin–orbit coupling has inverted the bands.", "r²SCAN can give a metal moments that are too large, or that the real one lacks, and can choose the wrong order."], "caution": "Some of these results are doubtful; see the notes after them.", "structure": {"cell": {"a": 4.186, "c": 5.919}, "sites": [["Ti", "2g", 0, 0.5, 0.2482], ["Co", "1a", 0, 0, 0], ["Co", "1c", 0.5, 0.5, 0.5], ["Rh", "1b", 0.5, 0.5, 0], ["Ir", "1d", 0, 0, 0.5], ["Si", "2g", 0, 0.5, 0.7509]], "relaxed_in": "r²SCAN", "starting_structure": "a calculated one from the Open Quantum Materials Database"}, "values": {"plasma_frequency_eV": 0.25, "rms_fermi_velocity_1e5_m_per_s": 1.22, "resistivity_times_mean_free_path_1e-16_ohm_m2": null, "lowest_plasma_frequency_eV": 0.24, "highest_plasma_frequency_eV": 0.25, "resistivity_times_mean_free_path_along_best_axis_1e-16_ohm_m2": null, "resistivity_times_mean_free_path_along_worst_axis_1e-16_ohm_m2": null, "spin_polarisation_of_current_percent": 100}, "ground_state": {"method": "r²SCAN", "program": "dft", "energy_above_hull_meV_per_atom": 44, "magnetic_order": "ferromagnetic"}, "notes_on_the_results": {"notes": ["The plasma frequency is 0.24 eV in the ab plane and 0.25 along c, with a root mean square of 0.25.", "The resistivity times λ is 1200 × 10⁻¹⁶ Ω m² in the ab plane and 1000 along c, with a harmonic mean of 1100. A product of over 999 isn't given as a value, since it is only rough, and the k-mesh's noise can make it far too low.", "The mean plasma frequency is 0.25 eV for the majority spin and 0.00 eV for the minority spin, which add in squares. In these sums the two spins have 0.02 and 0.00 states per eV and atom. With one relaxation time, the current's spin polarisation is 100%, in favour of the majority spin.", "In this method it has few carriers, whose number rests on a slight overlap of the bands, so these figures are only rough."]}, "run_times": {"this_property": ["r²SCAN single point with band energies, 5 runs (8 atoms, 864 k-points, spin-polarised): from 19 s to 48 s (both of those: bands at 320 k-points) on 16 vCPUs, summing to 2.7 min.", "BoltzTraP2, band interpolation and Boltzmann transport, 3 runs (8 atoms): from 4 s (10 bands, 84 irreducible k-points) to 5 s (11 bands, 468 irreducible k-points) on 4 vCPUs (AMD EPYC), summing to 14 s.", "Together these used 44 vCPU-minutes."]}}